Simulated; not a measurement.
{"formula": "Mn2WO5", "space_group": "C2/c", "property": "refractive index and optical absorption", "method": {"name": "r²SCAN+U by independent particles, moved to HSE06's gap, without excitons, local fields, phonons or spin–orbit coupling", "program": "dft", "known_error": "We have no test on magnets, and in our tests on 54 other crystals with direct gaps over 1.2 eV, it missed the refractive index measured below the gap by 3% on average."}, "notes": ["In a magnet one shift for all transitions is crude, and those within an ion's own shell, which colour many such crystals, are missing. If p, d or f levels of W form a band edge, spin–orbit coupling mixes them, which can brighten a weak or forbidden transition, though not one that parity forbids, and can shrink the spread between polarisations.", "Spin–orbit coupling, which is left out, narrows the band gap by an estimated 0.07 eV, and may move the onsets by as much.", "The onsets share the error of HSE06's gap. In our tests on 44 magnetic insulators of 3d metals, HSE06 missed the measured gap, mostly an edge of absorption, by 0.7 eV on average, and was usually too wide.", "Coordinates of k are in the reciprocal axes of the conventional cell.", "The remaining notes are on the crystal's structure and ground state.", "In our tests on oxides of divalent Mn or Ni, the gap in r²SCAN with a U was mostly too narrow, by up to 1.8 eV.", "r²SCAN+U can choose the wrong magnetic order, or give one to a crystal that really has none."], "structure": {"cell": {"a": 10.829, "b": 5.187, "c": 7.274, "beta": 111.72}, "sites": [["Mn", "8f", 0.1435, 0.4982, 0.2555], ["W", "4a", 0, 0, 0], ["O", "4e", 0, 0.8436, 0.25], ["O", "8f", 0.0801, 0.3092, 0.4614], ["O", "8f", 0.1698, 0.1469, 0.1366]], "relaxed_in": "r²SCAN+U (U = 1.7 eV on Mn and 3 eV on W)", "starting_structure": "a calculated one from the Alexandria database"}, "values": {"refractive_index_at_long_wavelengths": 2.3, "electronic_permittivity": 5.28, "refractive_index_at_589_nm": 2.46, "refractive_index_at_589_nm_by_polarisation": {"at 7° from c": 2.33, "nearly perpendicular to the bc plane": 2.51, "along b": 2.54}, "birefringence_at_long_wavelengths": 0.181, "birefringence_at_589_nm": 0.219, "abbe_number": null, "onset_of_direct_absorption_at_1_per_μm_eV": 2.8, "onset_above_band_gap_eV": 0.22, "onset_of_direct_absorption_at_10_per_μm_eV": 3.03, "direct_absorption_at_589_nm_per_μm": 0, "efficiency_of_an_ideal_solar_cell_0.5_μm_thick_by_direct_absorption_percent": 7.9}, "ground_state": {"method": "r²SCAN+U", "program": "dft", "energy_above_hull_meV_per_atom": 50, "magnetic_order": "antiferromagnetic"}, "notes_on_the_results": {"notes": ["Every transition is moved up by 0.70 eV, which makes the least direct gap 2.58 eV, as in HSE06. That is also its band gap.", "The transition across r²SCAN+U's least direct gap, at the zone-boundary point k = (0.5, 0.5, 0), is weak: its Kane energy 2|p|²/m is 0.06 eV, as a mean over polarisations. No transition at that point up to 3.0 eV higher has a mean Kane energy of 1 eV.", "Some polarisation reaches 1 per μm at 2.65 eV, and at 2.96 eV all of them do, a spread of 0.31 eV. The first polarisation lies at 7° from c and the last at 46° from a, 73° apart.", "Up to 10 eV, the mean ε₂, smoothed by 0.1 eV, has peaks of 4.3 at 4.1 eV, 4.9 at 6.1 eV and 3.6 at 8.7 eV.", "The mean index rises by 0.1912 from 656 to 486 nm, for an Abbe number of 7.7, which doesn't count, since the crystal absorbs at or near those wavelengths.", "Sunlight (AM1.5G) offers 5.2 mA/cm² above the band gap of 2.58 eV, of which a film 500 nm thick on a mirror, with no reflection at its front, absorbs 3.8. With only the radiative loss of a perfect absorber with that gap, a film's efficiency would be 7.9%."]}, "run_times": {"this_property": ["HSE06 single point with band energies (16 atoms, 36 k-points, bands at 3 k-points, spin-polarised): 41 s on 16 vCPUs (AMD EPYC).", "r²SCAN+U single point with independent-particle optics (16 atoms, 200 k-points, 100-point k-mesh for the optics, 148 bands, k·p interpolation between the k-points, spin-polarised): 71 s on 16 vCPUs (AMD EPYC).", "r²SCAN+U single point with independent-particle optics (16 atoms, 200 k-points, 1 k-point for the optics, 53 empty bands, spin-polarised): 54 s on 16 vCPUs (AMD EPYC).", "Together these used 44 vCPU-minutes."]}}